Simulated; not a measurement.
{"formula": "BiI3", "space_group": "R-3", "property": "the gap and the moments in a hybrid functional", "method": {"name": "a hybrid functional, starting from the crystal as relaxed in r²SCAN+rVV10", "program": "dft", "settings": {"hybrid": "r2SCAN0"}, "run_in": "r²SCAN0", "as_run": ["The DFT code calculated the crystal as relaxed in r²SCAN+rVV10, with no atom moved, in r²SCAN0, which has 25% exact exchange at every range, with the rest of exchange and correlation from r²SCAN."], "in_general": "Bands and any moments are made self-consistent in the hybrid from the ground state's magnetic order, with atoms held and without spin–orbit coupling. The less a crystal screens, the more exact exchange it needs. In our tests against 125 nonmagnetic solids' measured gaps, HSE06 was mostly nearer where PBE0 gave under 5 eV, which averaged 0.5 too wide. PBE0 was nearer above. Beyond 6.5 eV both fell short. The DFT code gives the levels and the moments, and our own scripts find the band edges among them.", "caveats": ["Spin–orbit coupling, which is left out, may narrow this gap. In our tests on 266 insulators with bismuth, pooled over methods from PBE and r²SCAN to hybrids and G₀W₀, it took 0.45 eV off the gap in the median, and up to 1.7."]}, "notes": ["The DFT code calculated the crystal as relaxed in r²SCAN+rVV10, with no atom moved, in r²SCAN0, which has 25% exact exchange at every range, with the rest of exchange and correlation from r²SCAN."], "values": {"band_gap_by_r²SCAN0_in_eV": 3.93}, "structure": {"cell": {"a": 7.55, "c": 20.871}, "sites": [["Bi", "6c", 0, 0, 0.1666], ["I", "18f", 0.0033, 0.3353, 0.9198]], "relaxed_in": "r²SCAN+rVV10", "starting_structure": "a measured one from the Crystallography Open Database"}, "notes_on_the_results": {"notes": ["Band gap (r²SCAN0): 3.93 eV, indirect, from a point near k = (0.09, 0.11, 0.76) to the zone-boundary point k = (0, 0, 1.5). At their nearest, the two edges' k-points lie 0.28 Å⁻¹ apart. The least direct gap is 3.94 eV, at a point near k = (0, 0, 1). Spin–orbit coupling, which is left out, may narrow this gap. In our tests on 266 insulators with bismuth, pooled over methods from PBE and r²SCAN to hybrids and G₀W₀, it took 0.45 eV off the gap in the median, and up to 1.7. r²SCAN+rVV10's own gap is 2.72 eV, from a point near k = (0.09, 0.11, 0.76) to a point near k = (0, 0, 1), and its least direct gap is 2.74 eV. Here k is in the reciprocal axes of the conventional cell."]}, "run_times": {"this_calculation": ["r²SCAN0 single point with band energies (8 atoms, 3×3×3 k-mesh, bands at 6 k-points): 21 s on 16 vCPUs (AMD EPYC)."]}}